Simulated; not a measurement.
{"formula": "Mg3Au2Al7", "space_group": "R-3m", "property": "Mössbauer parameters", "of": {"nucleus": "197Au"}, "method": {"name": "r²SCAN", "program": "dft", "known_error": "Those of linear gold(I) were 11 to 38% too small, and those of square-planar gold(III) up to 1.9 mm/s off, most of all where the measured one is near zero."}, "notes": ["Spin–orbit coupling is left out, which can move the gradients at and beside Au. In our tests it moved some heavy elements' by next to nothing, and Bi's in Bi₂Se₃ by over half.", "The line was fitted to shifts from −1.47 to +2.45 mm/s, so one outside that range may be further off."], "structure": {"cell": {"a": 5.465, "c": 25.369}, "sites": [["Mg", "3a", 0, 0, 0], ["Mg", "6c", 0, 0, 0.1421], ["Au", "6c", 0, 0, 0.3347], ["Al", "3b", 0, 0, 0.5], ["Al", "18h", 0.1638, 0.8362, 0.2495]], "relaxed_in": "r²SCAN", "starting_structure": "a guess, made by putting other elements into a known structure and scaling its cell"}, "values": {"sites": {"Au": {"isomer_shift_mm_per_s": null, "quadrupole_splitting_mm_per_s": -1.91, "Vzz_1e21_V_per_m2": -18.0, "asymmetry": 0, "Vzz_axis": "along c"}}}, "ground_state": {"method": "r²SCAN", "program": "dft", "energy_above_hull_meV_per_atom": 131, "magnetic_order": "none"}, "notes_on_the_results": {"notes": ["The parameters are for atoms at rest. Velocities are for the γ ray of 77.3 keV. The splitting has the sign of eQVzz, for the ground level's tabulated quadrupole moment Q of +547 mb (Stone, IAEA, INDC(NDS)-0833, 2021).", "At Au the isomer shift comes out as +4.10 mm/s.", "By Löwdin's projections in the DFT code, Au's d orbitals hold 9.62 electrons, and dxy + dx²−y² − (dxz + dyz)/2 − dz² is +0.11, with z along the axis of Vzz. These counts move charge from anions to cations, so they compare only between sites with like neighbours, and to about 0.03 electron. A positive imbalance makes Vzz more positive, but uneven p orbitals, which aren't counted, often outweigh it.", "The isomer shift is against a source in Pt, from the density at the nucleus by a straight line that is fitted to the measured shifts of 12 sites. It misses those by nearly a fifth of their range, so the shift isn't given as a value."]}, "run_times": {"this_property": ["r²SCAN single point with electric field gradients (12 atoms, 864 k-points): 46 s on 4 vCPUs (Intel Xeon).", "r²SCAN single point with electric field gradients on a coarser k-mesh as a check (12 atoms, 500 k-points): 9 s on 4 vCPUs (Intel Xeon).", "r²SCAN single point (12 atoms, 500 k-points): 18 s on 4 vCPUs (AMD EPYC).", "Together these used 4.9 vCPU-minutes."]}}